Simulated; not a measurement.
{"formula": "InPuSnCl6", "space_group": "P4_2nm", "property": "Bader charges", "method": {"name": "r²SCAN+U (U = 1 eV on Pu), with Bader's analysis of the density", "program": "our DFT code", "known_error": "In our tests on over 100 crystals, our DFT code's and VASP's mean charges of an element differed by 0.01 e in the median, and by about 0.3 e at most, in perchlorates, where our DFT code's match a calculation with all the electrons."}, "notes": ["A Bader charge is not an oxidation state: in a salt it's usually smaller, and in an alloy it also counts how the atoms share the space.", "Our own script averages the atoms' charges, and gives any maximum of the density on a bond between two like atoms of a non-metal or metalloid to those atoms.", "The values leave out spin–orbit coupling.", "The remaining notes are on the crystal's structure and ground state.", "r²SCAN+U can choose the wrong magnetic order, or give one to a crystal that really has none."], "caution": "The crystal's structure or ground state is in some doubt; see the notes after the results.", "values": {"mean_charges_e": {"In": 0.83, "Pu": 2.07, "Sn": 1.39, "Cl": -0.72}, "mean_basin_volumes_Å3": {"In": 31.1, "Pu": 21.0, "Sn": 23.1, "Cl": 35.4}}, "structure": {"cell": {"a": 6.809, "c": 13.117}, "sites": [["In", "2a", 0, 0, 0], ["Pu", "2a", 0, 0, 0.3339], ["Sn", "2a", 0, 0, 0.6684], ["Cl", "4c", 0.1794, 0.1794, 0.496], ["Cl", "4c", 0.2032, 0.2032, 0.1873], ["Cl", "4c", 0.2151, 0.2151, 0.8185]], "relaxed_in": "r²SCAN+U (U = 1 eV on Pu)", "starting_structure": "a calculated one from the Alexandria database"}, "ground_state": {"method": "r²SCAN+U", "program": "our DFT code", "energy_above_hull_meV_per_atom": 82, "magnetic_order": "ferromagnetic", "kind_of_order_is_decided_in_this_method": false}, "notes_on_the_results": {"notes": ["The basins leave out 5% of the cell, where the density is under 0.001 electrons per bohr³.", "The remaining notes are on the crystal's structure and ground state.", "The ground state's moments on plutonium are the spins alone, without the orbital moments that spin–orbit coupling brings. The real moments on plutonium, and their order, may be quite different, or they may vanish.", "The magnetic order is undecided, since the lowest states are too close to rank with confidence.", "The gap depends on the order: in r²SCAN+U and on the same k-points, another state, with opposed spins and no net moment, has a gap that is 0.10 eV wider."]}, "run_times": {"this_property": ["Our DFT code, r²SCAN+U single point with Bader charges (18 atoms, 64 k-points, spin-polarised): 56 s on 16 vCPUs (Intel Xeon)."]}}